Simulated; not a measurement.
{"formula": "RbNaS", "space_group": "P4/nmm", "property": "point defect", "of": {"defect": "S vacancy"}, "method": {"name": "r²SCAN+rVV10 supercell at one k-point, searched from several starting structures in PBEsol, corrected for its size, and set against HSE06's band edges", "program": "VASP 6.6.1, with our DFT code for the band edges and the permittivity, and pydefect 0.10.1 for the correction", "known_error": "Seven anion vacancies' levels were 0.6 eV from measured ones on average; formation energies were 0.5 eV off for Schottky and Frenkel pairs, nearly all in halides, and a like calculation of neutral oxygen vacancies was 0.8 eV off."}, "notes": ["Charges from +2 to 0 were calculated, in a supercell of 48 atoms whose images lie 12.0 Å apart. There, at one mean-value k-point, away from Γ, VASP relaxed six defect structures with PBEsol, and then, with r²SCAN+rVV10, the best at each charge that the defect held. A relaxation stops, often at its first step in the second functional, once it is predicted to gain under 4 meV more in the first or 8 meV in the second, and that gain is counted. One that runs out of steps may have up to 50 meV left. The size correction (after Kumagai and Oba) uses a static permittivity of 6.9 to 7.6 by axis.", "The remaining notes are on the crystal's structure and ground state.", "The gap in r²SCAN+rVV10 is typically 20 to 30% too narrow, by our tests."], "caution": "Some of these results are doubtful; see the notes after them.", "structure": {"origin_choice": 2, "cell": {"a": 4.664, "c": 7.508}, "sites": [["Rb", "2c", 0.25, 0.25, 0.3509], ["Na", "2a", 0.75, 0.25, 0], ["S", "2c", 0.25, 0.25, 0.7943]], "relaxed_in": "r²SCAN+rVV10", "starting_structure": "a measured one from the Crystallography Open Database"}, "values": {"host_band_gap_eV": 3.46, "stable_charges": [2, 1, 0], "further_charges_may_be_stable": true, "transition_levels": [{"charges": "+2/+1", "above_valence_band_eV": 1.17, "below_conduction_band_eV": 2.3}, {"charges": "+1/0", "above_valence_band_eV": 2.5, "below_conduction_band_eV": 0.96}], "formation_energy_with_fermi_level_at_valence_band_top_eV": {"+2": -2.82, "+1": -1.65, "0": 0.85}, "formation_energy_with_fermi_level_in_mid_gap_eV": 0.08, "growth_for_these_energies": {"favours_the_defect": "most", "chemical_potentials_from_elements_at_0_K_eV": {"S": -3.89}, "in_equilibrium_with": ["elemental Na", "elemental Rb"]}, "opposite_growth": {"chemical_potentials_from_elements_at_0_K_eV": {"S": -0.46}, "in_equilibrium_with": ["solid Na₂S from the Materials Project", "solid Rb₂S₃ from the Materials Project"], "adds_to_formation_energy_eV": 3.43}, "unpaired_electrons": {"+2": 0, "+1": 1, "0": 0}, "capture_of_a_carrier": {"charge_before": 2, "captures": "electron", "zero_phonon_line_eV": 2.3, "relaxation_energy_eV": 0.57, "mean_phonon_energy_meV": 22, "huang_rhys_factor": 25.9, "classical_barrier_to_nonradiative_capture_eV": 1.31, "emission_peak_if_radiative_eV": 1.73, "emission_width_at_300_K_eV": 0.42}}, "ground_state": {"method": "r²SCAN+rVV10", "program": "our DFT code", "energy_above_hull_meV_per_atom": 0, "magnetic_order": "none"}, "notes_on_the_results": {"notes": ["Aligned by the mean electrostatic potential, HSE06's valence-band top lies 0.41 eV below r²SCAN+rVV10's, and its conduction-band bottom 0.08 eV above r²SCAN+rVV10's, whose gap is 2.98 eV with the supercell's settings. Unless it is said below, a deep level stays put while those edges move, so its depth changes by that edge's shift.", "At a charge of +2, its 4 nearest Na (at first 2.80 Å away) move about 0.35 Å outwards, and its nearest Rb (at first 3.33 Å away) moves about 0.2 Å outwards. At a charge of +1, with one unpaired electron and 58% of the atoms' spin on five Rb and two S, its 4 nearest Na (at first 2.80 Å away) move about 0.15 Å outwards, and its nearest Rb (at first 3.33 Å away) moves about 0.1 Å outwards. At a charge of 0, its 4 nearest Na (at first 2.80 Å away) move about 0.05 Å outwards, and its nearest Rb (at first 3.33 Å away) moves about 0.05 Å outwards.", "At a charge of +2 the defect can capture an electron from the conduction-band bottom, which frees 2.30 eV. The atoms then move, by 3.0 amu^½ Å in mass-weighted distance, and give 0.57 eV to phonons, so the emission peaks at 1.73 eV. Of that relaxation, 0.31 eV is the correction for the cell's size, mostly for the ions' polarisation beyond it. The motion and its forces are only those within the cell. By the forces that set off that motion, the phonons' mean energy is 22 meV, and so the Huang–Rhys factor is 26. That makes the band 0.26 eV wide at half its height in the cold, and 0.42 eV at 300 K. The two states' parabolas cross 1.3 eV up, which is the classical barrier to capture without light. Any error in HSE06's gap passes into these energies. Stiff modes rule the phonons' mean energy, so the Huang–Rhys factor is a lower bound. In our tests in GaN, this method's emission peaks were 0.15 to 0.9 eV too low.", "No run was made at a negative charge, since the search stops where PBEsol shows no level of the defect's own for more electrons, so such a state isn't ruled out.", "With the Fermi level less than 1.65 eV above the valence-band top its energy is below zero, so it would form until it had pushed the Fermi level back.", "HSE06 often makes so wide a gap too narrow, by a few tenths of an eV or, in the widest, by over 2 eV, so levels may lie further from one edge or both than is given, and one just inside the true gap may be missed. The edges' error also passes into the formation energies of charged states, and of those with a shallow or localised carrier.", "The remaining notes are on the crystal's structure and ground state.", "Learned potentials relaxed some other structures of this formula and put them higher, and DFT didn't calculate them, so one may still be lower."]}, "run_times": {"this_property": ["Our DFT code, r²SCAN single point, 2 runs (6 atoms): 6 s (75 k-points) and 9 s (256 k-points) on 4 vCPUs (AMD EPYC).", "Our DFT code, r²SCAN single point with band energies, 3 runs (6 atoms, 75 k-points): from 4 s (bands at 5 k-points) to 10 s (bands at 63 k-points) on 4 vCPUs (AMD EPYC), summing to 22 s.", "Our DFT code, HSE06 single point (6 atoms, 32 k-points): 8 s on 16 vCPUs (Intel Xeon).", "Our DFT code, r²SCAN single point with band energies (6 atoms, 128 k-points, bands at 4 k-points): 5 s on 4 vCPUs (Intel Xeon).", "Our DFT code, r²SCAN DFPT Γ-point phonons, permittivity and Born charges with their ground state (6 atoms, 75 k-points, further k-points of its own for the field's response): 22 s on 4 vCPUs (Intel Xeon).", "pydefect, finite-size charge corrections, 8 runs: 2 to 3 s each on 4 vCPUs (Intel Xeon), summing to 17 s.", "Its runs, timed or not, include those on the perfect crystal, and any on an element, but not those behind its hull of competing phases."]}}